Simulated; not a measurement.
{"formula": "Sr2SnO4", "space_group": "P4_2/ncm", "property": "phonon spectrum", "method": {"name": "harmonic phonons by finite displacements in r²SCAN", "program": "The DFT code for the forces and phonopy 4.13 for the interpolation, with our own scripts for the force constants and sums", "known_error": "In our tests of r²SCAN on insulators without moments, the highest optical frequency at Γ, without any longitudinal shift, was typically 1.3% from the measured one (91 crystals) and the entropy at 298 K 1.2% (62), with nine in ten within about 6 and 4%, but one soft polar mode was 30% too low."}, "notes": ["The force constants are from frozen waves at 6 distinct wavevectors, on a superlattice that is at least 11 Å across.", "The LO–TO splitting is from Born charges and ε∞ found by perturbation theory with r²SCAN.", "The sums over the modes are given whether or not the crystal survives to each temperature, and leave out anharmonicity and thermal expansion.", "An instability between the calculated wavevectors could be missed, as could a weak one to a uniform strain.", "The Debye temperature is that of a Debye spectrum with the same mean frequency, and can lie far from the usual one, which rests on the sound waves.", "The dispersion's lines are in the reciprocal axes of the conventional cell, and run from Γ up to the wave that doubles the primitive cell. A point with * is interpolated, which is least sure for the lowest branches, and can make a real mode imaginary. At ζ = 0 the longitudinal modes have their shift for that direction.", "The values leave out spin–orbit coupling.", "The remaining notes are on the crystal's structure and ground state.", "The gap in r²SCAN is typically 20 to 30% too narrow, by our tests."], "values": {"has_imaginary_modes": false, "highest_frequency_cm-1": 761, "optical_frequencies_at_gamma_cm-1": [56, 56, 67, 67, 81, 102, 102, 104, 107, 112, 118, 120, 127, 127, 128, 128, 128, 129, 131, 140, 140, 144, 147, 147, 147, 167, 167, 167, 170, 175, 181, 201, 211, 212, 212, 218, 222, 228, 228, 230, 241, 241, 249, 253, 253, 263, 263, 264, 264, 271, 274, 280, 280, 333, 334, 344, 346, 351, 358, 360, 361, 373, 390, 390, 419, 495, 495, 548, 548, 550, 554, 554, 573, 603, 634, 639, 639, 686, 686, 761, 761], "frequencies_at_zone_boundary_cm-1": {"Z": [38, 38, 42, 42, 60, 60, 80, 80, 100, 100, 108, 108, 111, 111, 113, 113, 123, 123, 130, 130, 139, 139, 143, 143, 145, 145, 147, 147, 152, 152, 167, 167, 194, 194, 203, 203, 215, 215, 229, 229, 229, 229, 238, 238, 239, 239, 255, 255, 262, 262, 264, 264, 274, 274, 280, 280, 338, 338, 341, 341, 358, 358, 369, 369, 394, 394, 418, 418, 489, 489, 550, 550, 554, 554, 585, 585, 639, 639, 650, 650, 686, 686, 761, 761], "X": [59, 59, 72, 72, 85, 85, 97, 97, 107, 107, 109, 109, 116, 116, 116, 116, 129, 129, 136, 136, 147, 147, 150, 150, 160, 160, 170, 170, 171, 171, 174, 174, 187, 187, 197, 197, 205, 205, 211, 211, 222, 222, 225, 225, 235, 235, 247, 247, 288, 288, 293, 293, 298, 298, 310, 310, 326, 326, 337, 337, 362, 362, 367, 367, 400, 400, 413, 413, 525, 525, 529, 529, 550, 550, 568, 568, 615, 615, 615, 615, 749, 749, 753, 753], "R": [63, 63, 63, 63, 92, 92, 92, 92, 111, 111, 111, 111, 120, 120, 120, 120, 126, 126, 126, 126, 154, 154, 154, 154, 164, 164, 164, 164, 170, 170, 170, 170, 188, 188, 188, 188, 214, 214, 214, 214, 220, 220, 220, 220, 243, 243, 243, 243, 292, 292, 292, 292, 300, 300, 300, 300, 333, 333, 333, 333, 366, 366, 366, 366, 407, 407, 407, 407, 520, 520, 520, 520, 565, 565, 565, 565, 615, 615, 615, 615, 751, 751, 751, 751], "M": [66, 66, 81, 81, 86, 86, 91, 91, 93, 93, 100, 100, 120, 120, 123, 123, 126, 126, 128, 128, 140, 140, 143, 143, 143, 143, 158, 158, 172, 172, 186, 186, 193, 193, 204, 204, 233, 233, 250, 250, 253, 253, 258, 258, 261, 261, 265, 265, 272, 272, 272, 272, 280, 280, 290, 290, 305, 305, 325, 325, 391, 391, 395, 395, 397, 397, 405, 405, 513, 513, 520, 520, 555, 555, 559, 559, 639, 639, 686, 686, 704, 704, 741, 741], "A": [72, 72, 79, 79, 86, 86, 90, 90, 100, 100, 103, 103, 104, 104, 118, 118, 130, 130, 133, 133, 134, 134, 143, 143, 144, 144, 159, 159, 178, 178, 192, 192, 193, 193, 201, 201, 233, 233, 249, 249, 253, 253, 258, 258, 261, 261, 267, 267, 268, 268, 272, 272, 272, 272, 290, 290, 310, 310, 327, 327, 386, 386, 391, 391, 405, 405, 413, 413, 504, 504, 513, 513, 560, 560, 564, 564, 639, 639, 686, 686, 704, 704, 741, 741]}, "dispersion_cm-1": {"(ζ, 0, 0)": {"ζ = 0": [0, 0, 0, 56, 56, 67, 67, 81, 102, 102, 104, 107, 112, 118, 120, 127, 127, 128, 128, 128, 129, 131, 140, 144, 145, 147, 147, 167, 167, 167, 167, 170, 175, 181, 201, 211, 212, 214, 218, 222, 228, 230, 231, 241, 241, 249, 253, 260, 263, 263, 264, 271, 272, 274, 280, 333, 334, 344, 346, 351, 358, 360, 361, 373, 390, 390, 419, 424, 495, 495, 548, 548, 550, 555, 555, 573, 603, 634, 639, 655, 686, 736, 761, 761], "ζ = 1/4*": [45, 51, 64, 74, 76, 87, 89, 92, 103, 106, 107, 112, 112, 113, 115, 117, 122, 123, 128, 132, 134, 142, 143, 148, 151, 155, 155, 159, 170, 170, 172, 172, 178, 182, 193, 205, 209, 211, 220, 222, 223, 229, 230, 232, 241, 242, 244, 259, 264, 264, 273, 281, 296, 305, 313, 317, 322, 334, 338, 343, 357, 359, 359, 380, 388, 400, 415, 422, 502, 505, 547, 550, 552, 560, 573, 574, 574, 589, 646, 646, 721, 742, 759, 759], "ζ = 1/2": [59, 59, 72, 72, 85, 85, 97, 97, 107, 107, 109, 109, 116, 116, 116, 116, 129, 129, 136, 136, 147, 147, 150, 150, 160, 160, 170, 170, 171, 171, 174, 174, 187, 187, 197, 197, 205, 205, 211, 211, 222, 222, 225, 225, 235, 235, 247, 247, 288, 288, 293, 293, 298, 298, 310, 310, 326, 326, 337, 337, 362, 362, 367, 367, 400, 400, 413, 413, 525, 525, 529, 529, 550, 550, 568, 568, 615, 615, 615, 615, 749, 749, 753, 753]}, "(ζ, ζ, 0)": {"ζ = 0": [0, 0, 0, 56, 56, 67, 67, 81, 102, 102, 104, 107, 112, 118, 120, 127, 127, 128, 128, 128, 129, 131, 140, 144, 145, 147, 147, 167, 167, 167, 167, 170, 175, 181, 201, 211, 212, 214, 218, 222, 228, 230, 231, 241, 241, 249, 253, 260, 263, 263, 264, 271, 272, 274, 280, 333, 334, 344, 346, 351, 358, 360, 361, 373, 390, 390, 419, 424, 495, 495, 548, 548, 550, 555, 555, 573, 603, 634, 639, 655, 686, 736, 761, 761], "ζ = 1/4*": [48, 66, 71, 76, 86, 89, 95, 97, 101, 101, 110, 110, 111, 114, 116, 117, 122, 122, 122, 130, 138, 143, 147, 147, 156, 165, 165, 165, 171, 174, 177, 181, 187, 190, 190, 196, 200, 202, 218, 224, 226, 236, 242, 245, 246, 250, 256, 259, 266, 267, 270, 286, 289, 304, 308, 313, 323, 328, 335, 339, 349, 365, 374, 383, 396, 400, 412, 419, 505, 509, 542, 549, 550, 551, 556, 580, 591, 602, 639, 685, 703, 742, 751, 756], "ζ = 1/2": [66, 66, 81, 81, 86, 86, 91, 91, 93, 93, 100, 100, 120, 120, 123, 123, 126, 126, 128, 128, 140, 140, 143, 143, 143, 143, 158, 158, 172, 172, 186, 186, 193, 193, 204, 204, 233, 233, 250, 250, 253, 253, 258, 258, 261, 261, 265, 265, 272, 272, 272, 272, 280, 280, 290, 290, 305, 305, 325, 325, 391, 391, 395, 395, 397, 397, 405, 405, 513, 513, 520, 520, 555, 555, 559, 559, 639, 639, 686, 686, 704, 704, 741, 741]}, "(0, 0, ζ)": {"ζ = 0": [0, 0, 0, 56, 56, 67, 67, 81, 102, 102, 104, 107, 112, 118, 120, 127, 127, 128, 128, 128, 130, 131, 140, 140, 144, 147, 147, 147, 167, 167, 167, 170, 175, 201, 210, 211, 212, 212, 218, 222, 228, 228, 234, 241, 241, 249, 253, 253, 263, 263, 264, 264, 274, 274, 280, 280, 333, 334, 346, 351, 357, 358, 361, 373, 390, 390, 417, 419, 495, 495, 548, 548, 555, 555, 573, 603, 634, 639, 639, 659, 686, 686, 761, 761], "ζ = 1/4*": [21, 21, 41, 53, 53, 63, 63, 88, 104, 106, 106, 108, 109, 115, 118, 120, 125, 125, 129, 133, 133, 133, 133, 141, 141, 147, 147, 154, 161, 161, 161, 175, 182, 197, 204, 211, 214, 214, 223, 228, 229, 229, 232, 239, 239, 246, 254, 254, 263, 263, 264, 264, 274, 274, 280, 280, 335, 335, 343, 349, 354, 360, 364, 372, 392, 392, 417, 419, 492, 492, 549, 549, 555, 555, 576, 596, 639, 639, 640, 657, 686, 686, 761, 761], "ζ = 1/2": [38, 38, 42, 42, 60, 60, 80, 80, 100, 100, 108, 108, 111, 111, 113, 113, 123, 123, 130, 130, 139, 139, 143, 143, 145, 145, 147, 147, 152, 152, 167, 167, 194, 194, 203, 203, 215, 215, 229, 229, 229, 229, 238, 238, 239, 239, 255, 255, 262, 262, 264, 264, 274, 274, 280, 280, 338, 338, 341, 341, 358, 358, 369, 369, 394, 394, 418, 418, 489, 489, 550, 550, 554, 554, 585, 585, 639, 639, 650, 650, 686, 686, 761, 761]}}, "density_of_states": {"bin_width_cm-1": 40, "percent_of_modes": [0, 5, 13, 13, 11, 9, 10, 7, 5, 5, 4, 0, 3, 4, 4, 2, 1, 1, 4, 0]}, "mean_frequency_cm-1": 286, "mean_frequency_by_element_cm-1": {"Sr": 137, "Sn": 226, "O": 375}, "debye_temperature_of_the_mean_frequency_K": 548, "widest_gap_cm-1": 65, "branch_groups": [{"branches": 68, "range_cm-1": [0, 424], "kinetic_energy_percent": {"O": 48, "Sr": 35, "Sn": 17}}, {"branches": 16, "range_cm-1": [489, 761], "kinetic_energy_percent": {"O": 96}}], "zero_point_energy_meV_per_atom": 53.2, "vibrational_free_energy_meV_per_atom": {"50 K": 53, "100 K": 51, "200 K": 38, "298 K": 17, "600 K": -87, "1000 K": -282}, "vibrational_entropy_J_per_K_mol_atoms": {"50 K": 1.9, "100 K": 7.0, "200 K": 16.9, "298 K": 24.6, "600 K": 40.3, "1000 K": 52.6}, "isochoric_heat_capacity_J_per_K_mol_atoms": {"50 K": 4.3, "100 K": 10.8, "200 K": 17.6, "298 K": 20.7, "600 K": 23.7, "1000 K": 24.5}, "isochoric_specific_heat_at_298_K_J_per_g_K": 0.405, "mean_on_site_force_constant_N_per_m": {"Sr": 114, "Sn": 460, "O": 166}, "rms_displacement_along_one_axis_at_298_K_Å": {"Sr": 0.085, "Sn": 0.058, "O": 0.101}, "rms_displacement_along_one_axis_at_0_K_Å": {"Sr": 0.041, "Sn": 0.029, "O": 0.062}, "rms_displacement_by_axis_at_298_K_Å": {"Sr": {"c": 0.07, "perpendicular to c": 0.091}, "Sn": {"c": 0.063, "perpendicular to c": 0.055}, "O": {"c": 0.098, "perpendicular to c": 0.103}}}, "structure": {"origin_choice": 2, "cell": {"a": 5.773, "c": 12.502}, "sites": [["Sr", "8i", 0.0116, 0.0116, 0.1468], ["Sn", "4c", 0, 0, 0.5], ["O", "4a", 0.75, 0.25, 0], ["O", "4e", 0.25, 0.25, 0.4753], ["O", "8i", 0.0364, 0.0364, 0.6628]], "relaxed_in": "r²SCAN", "starting_structure": "a calculated one from the Materials Project"}, "ground_state": {"method": "r²SCAN", "program": "dft", "energy_above_hull_meV_per_atom": 0, "magnetic_order": "none"}, "notes_on_the_results": {"notes": ["The optical frequencies at Γ are without the shift of the longitudinal modes, which takes none above the highest.", "The zone's boundary is listed only where a wave doubles the cell. The softest mode there has 48% of its kinetic energy on Sr, 27% on Sn and 25% on O, and moves the atoms mostly perpendicular to c. O moves furthest.", "The remaining notes are on the crystal's structure and ground state.", "The crystal's relaxation began in space group Pccn with 28 atoms in the primitive cell, and ended within 0.03 Å of the higher symmetry of space group P4_2/ncm."]}, "run_times": {"this_property": ["r²SCAN single point (28 atoms, 32 k-points): 23 s on 4 vCPUs (AMD EPYC).", "r²SCAN single point, 60 runs: from 8 s (28 atoms, 32 k-points) to 40 s (56 atoms, 16 k-points) on 16 vCPUs (AMD EPYC), summing to 21 min.", "r²SCAN DFPT permittivity and Born charges with their ground state (28 atoms, 24 k-points, further k-points of its own for the field's response): 42 s on 16 vCPUs (AMD EPYC).", "phonopy, phonon spectrum and thermal properties from given force constants (28 atoms): 3 s on 4 vCPUs (AMD EPYC).", "phonopy, phonon density of states from given force constants (28 atoms): 2 s on 4 vCPUs (AMD EPYC).", "phonopy, phonon dispersion from given force constants (28 atoms): 2 s on 4 vCPUs (AMD EPYC).", "Together these used 5.7 vCPU-hours."]}}